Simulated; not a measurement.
{"formula": "Ca2MnWN4", "space_group": "Pmn2_1", "property": "band gap", "method": {"name": "HSE06, without phonons or spin–orbit coupling, but for the values that name the coupling", "program": "dft", "known_error": "In our tests on 44 magnetic insulators of 3d metals, HSE06 missed the measured gap, mostly an edge of absorption, by 0.7 eV on average, and was usually too wide."}, "notes": ["Whether the gap is direct is judged in the zone of the magnetic cell, which is twice as large as the crystal's primitive cell and folds its bands.", "Excitations within a partly filled d shell can absorb light far below this gap.", "That is with the moments along c, and is only an estimate, since a magnet's band edges may be other states in the two methods.", "The remaining notes are on the crystal's structure and ground state.", "r²SCAN can choose the wrong magnetic order, or give one to a crystal that really has none."], "values": {"band_gap_eV": 3.05, "gap_type": "indirect", "least_direct_gap_eV": 3.14, "band_gap_with_spin_orbit_eV": 3.02}, "structure": {"cell": {"a": 7.095, "b": 6.337, "c": 5.435}, "sites": [["Ca", "4b", 0.2475, 0.1811, 0], ["Mn", "2a", 0, 0.3327, 0.4887], ["W", "2a", 0, 0.6608, 0.9772], ["N", "2a", 0, 0.3939, 0.119], ["N", "2a", 0, 0.628, 0.6397], ["N", "4b", 0.2266, 0.8079, 0.0504]], "relaxed_in": "r²SCAN", "starting_structure": "a calculated one from the Alexandria database"}, "ground_state": {"method": "r²SCAN", "program": "dft", "energy_above_hull_meV_per_atom": 21, "band_gap_eV": 2.12, "band_gap_with_spin_orbit_eV": 2.09, "magnetic_order": "antiferromagnetic"}, "notes_on_the_results": {"notes": ["The gap with spin–orbit coupling is HSE06's, less the 0.03 eV that the coupling takes from the gap in r²SCAN on this structure."]}, "run_times": {"this_property": ["HSE06 single point with band energies (32 atoms, 16 k-points, bands at 5 k-points, spin-polarised): 1.9 min on 16 vCPUs (AMD EPYC)."]}}